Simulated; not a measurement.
{"formula": "VO(PO4)", "space_group": "P4/n", "property": "point defect", "of": {"defect": "interstitial V"}, "method": {"name": "HSE06 supercell at one k-point, with the atoms held where r²SCAN+rVV10 left them after a search in PBEsol, and corrected for its size", "program": "VASP 6.6.1, with our DFT code for the band gap and the permittivities, and pydefect 0.10.1 for the correction", "known_error": "This sort of defect wasn't checked systematically, but donors' levels deeper than 0.1 eV were 0.3 eV from measured ones on average, and anion vacancies' 0.5 eV."}, "notes": ["Charges from +5 to −1 were calculated, in a supercell of 84 atoms whose images lie 9.7 Å apart. There, at one mean-value k-point, away from Γ, VASP relaxed 34 defect structures with PBEsol, and then, with r²SCAN+rVV10, the best at each charge that the defect held. A relaxation stops, often at its first step in the second functional, once it is predicted to gain under 4 meV more in the first or 8 meV in the second, and that gain is counted. One that runs out of steps may have up to 50 meV left. The size correction (after Kumagai and Oba) uses a static permittivity of 3.8 to 18.3 by axis.", "Where V has a partly filled d or f shell, its levels are less sure, since its structures and spins come from semilocal functionals, and a hybrid too can misplace such a shell.", "Only its likeliest places were calculated, so a lower one may have been missed. Only the nearest neighbours are listed, so longer bonds may be left out.", "In such a compound of V, HSE06's gap may be too wide as well as too narrow, and the levels' depths err with it.", "The remaining notes are on the crystal's structure and ground state.", "The gap in r²SCAN+rVV10 is typically 20 to 30% too narrow, by our tests."], "caution": "Some of these results are doubtful; see the notes after them.", "structure": {"origin_choice": 2, "cell": {"a": 6.16, "c": 4.156}, "sites": [["V", "2c", 0.25, 0.25, 0.1235], ["P", "2a", 0.25, 0.75, 0], ["O", "2c", 0.25, 0.25, 0.7458], ["O", "8g", 0.0486, 0.7272, 0.7845]], "relaxed_in": "r²SCAN+rVV10", "starting_structure": "a calculated one from the Materials Project"}, "values": {"host_band_gap_eV": 3.1, "stable_charges": [4, 2, 0], "further_charges_may_be_stable": true, "transition_levels": [{"charges": "+4/+2", "above_valence_band_eV": 1.27, "below_conduction_band_eV": 1.83}, {"charges": "+2/0", "above_valence_band_eV": 1.48, "below_conduction_band_eV": 1.62}]}, "ground_state": {"method": "r²SCAN+rVV10", "program": "our DFT code", "energy_above_hull_meV_per_atom": 21, "magnetic_order": "none"}, "notes_on_the_results": {"notes": ["VASP then ran HSE06 on six of the defect's structures and on the perfect cell, with the atoms held. Those are the states that were stable in r²SCAN or might become so, with any other spin that lay lowest in PBEsol but that neither of the two could hold, and the hybrid hasn't tested any other charge. The valence-band top is the perfect cell's highest level, moved by r²SCAN's step from its k-point to the true top, and the gap of 3.1 eV is HSE06's by our DFT code.", "As the Fermi level rises through the gap, the defect's charge goes from +4 to +2, then 0. (+4/+2) lies 1.27 eV above the valence-band top and 1.83 eV below the conduction-band bottom. It takes more than one electron at once, but there the charge +3 lies 0.00 eV higher, so near that a negative U isn't shown. (+2/0) lies 1.48 eV above the valence-band top and 1.62 eV below the conduction-band bottom. It takes more than one electron at once, but there the charge +1 lies 0.05 eV higher, so near that a negative U isn't shown. No negative state was found to be stable in the gap.", "Counting from the valence-band top, the study from r²SCAN+rVV10's energies, in the same gap, has (+5/+4) at 0.41 eV; (+4/+3) at 1.40 eV; (+3/+2) at 1.50 eV; (+2/+1) at 1.73 eV; (+1/0) not settled.", "At a charge of +2, with three unpaired electrons and 89% of the atoms' spin on two V, it has 6 O at 1.87 to 2.04 Å. At a charge of +4, with one unpaired electron and 83% of the atoms' spin on one V, it has 3 O at 1.61 to 1.95 Å, and one V atom has moved 0.9 Å away from it. At a charge of 0, with five unpaired electrons and 89% of the atoms' spin on five V, it has 5 O at 1.64 to 1.98 Å, and one V atom has moved 0.7 Å away from it.", "At a charge of 0, HSE06 leaves a force of 2.8 eV/Å, net of any in the perfect cell, on an atom, so that state might gain up to some tenths of an eV by relaxing.", "The remaining notes are on the crystal's structure and ground state.", "The crystal lies 21 meV per atom above another structure of this formula, one from the Materials Project in space group P4/n too but with its atoms arranged differently."]}, "run_times": {"this_property": ["Our DFT code, r²SCAN single point, 2 runs (14 atoms): 7 s (54 k-points) and 11 s (216 k-points) on 4 vCPUs (AMD EPYC).", "Our DFT code, r²SCAN single point with band energies, 3 runs (14 atoms): from 6 s (54 k-points, bands at 6 k-points) to 12 s (54 k-points, bands at 67 k-points) on 4 vCPUs (AMD EPYC), summing to 28 s.", "Our DFT code, HSE06 single point with band energies (14 atoms, 54 k-points, bands at 1 k-point): 34 s on 16 vCPUs (AMD EPYC).", "Our DFT code, r²SCAN DFPT Γ-point phonons, permittivity and Born charges with their ground state (14 atoms, 90 k-points, further k-points of its own for the field's response): 34 s on 16 vCPUs (AMD EPYC).", "pydefect, finite-size charge corrections, 43 runs: 2 to 5 s each on 4 vCPUs, summing to 1.9 min.", "Its runs, timed or not, include those on the perfect crystal, and the semilocal search for the defect's structures."]}}